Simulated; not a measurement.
{"material": "A free film of β (C2/m) Ga2O3 with (010) faces, 10 layers of cations thick, at its crystal's own lattice, with 2 × (O replaced by 2 Cl) on each face of the cell", "series": ["A free film of β (C2/m) Ga2O3 with (010) faces, 10 layers of cations thick, at its crystal's own lattice, with both faces ended alike. What changes is the ending."], "method": "Plane-wave PAW DFT in VASP 6.6.1, with static nuclei and a 600 eV cutoff, on a neutral periodic film of Ga40O56Cl8 with 14 Å of vacuum and a dipole correction. It was cut from the crystal's r²SCAN+rVV10 structure (indexed on a cell of 12.246, 3.042 and 5.813 Å at 90.0°, 103.8° and 90.0°), with a face of 5.813 × 12.242 Å at 76.3°. Energies are on a 3×1 k-mesh that is shifted off Γ. There is no vibrational energy, substrate or electrode. The learned potential PET-MAD, with an electrostatic term of ours, relaxed 1516 arrangements of a face on 4 cuts of the crystal, with the inside held, and then 112 whole films. With its steps, r²SCAN+rVV10 relaxed 9 structures, and this is the lowest that keeps the phase. The others ended +0.00, +0.66, +0.95, +1.33, +1.39, +1.39, +1.42 and +1.56 eV from it. No larger cell was searched, and no other phase unless the film fell into it. Every atom was free, with no symmetry. The other functionals' values are single points on that structure and on its crystal's. By our own marks, a film keeps its phase if at most a twentieth of its middle layers' bonds break, as few are new, and as vectors they lie within 0.35 Å of the crystal's on average. A bond that moves by over 1.2 Å counts as broken.", "known_errors": ["We have no measured energy for this sort of ending.", "The crystals' ionisation energies in HSE06, one-shot or self-consistent, against 9 from photoemission on oxides and GaN: 7% off on average (our mark is 10%), and 3 are too large in size; the changes between them are 71% off (mark 50%), and 24 of 27 go the right way. This missed our marks.", "A search with twice the effort, from another seed, found a lower form, by over 0.02 J/m², in 3 of 34 films with an ending or moved ions that keep their phase. The largest gain was 0.09 J/m², or 8% of their mean surface energy.", "The records give the forms so found, but a film with no such start may have missed as much.", "In PBEsol, Quantum ESPRESSO's energies for each area differ from VASP's by 1.1% on average, in 82 of our bare films.", "On average over the 11 of our bare Ga2O3 films that had both, one-shot HSE06 differs from self-consistent HSE06 by 0.3% in the energy for each area, +0.09 eV (+1.2%) in the ionisation energy and +0.02 eV (+0.5%) in the gap."], "doubts": ["Some of these results are doubtful; see the notes after them."], "thickness_at_the_crystal's_density_nm": 1.52, "r²SCAN+rVV10_phase": "Of the 120 bonds that its middle has as cut, it has broken 0, and it has made 0 new. As vectors they lie 0.07 Å from the crystal's. The coordination there is 4.9. So it keeps its phase.", "energies": {"about": "The film's energy over that of its crystal and the gases, for the area of its two faces, so it's their mean. The cell takes up 8 HCl and gives off 4 H2O, as free molecules at 0 K.", "surface_energy_J_per_m2": {"r²SCAN+rVV10": 0.654, "r²SCAN": 0.504, "PBEsol": 0.404, "LDA": 0.514, "spread_as_percent_of_the_main_value": 38}, "the_compound's_usual_phase": "β (C2/m)", "the_film's_energy_over_that_phase's_crystal_and_the_gases_meV_per_cation": {"r²SCAN+rVV10": 141.2, "r²SCAN": 108.8, "PBEsol": 87.1, "LDA": 111.0}, "coverage": "2.89 × (O replaced by 2 Cl) per nm²", "energy_of_the_change_from_the_bare_film_eV": {"for": "each (O replaced by 2 Cl)", "r²SCAN+rVV10": -2.431, "r²SCAN": -2.208, "PBEsol": -2.067, "LDA": -2.381, "methods_agree_on_the_sign": "yes"}}, "r²SCAN+rVV10_stress": {"about": "The film's stress beyond its crystal's, as the mean of its two faces. It's positive where a face would shrink, and x is along the cell's first axis.", "surface_stress_N_per_m": {"xx": 0.78, "yy": -1.27, "xy": 0.02}}, "levels_eV": {"the_top's_vacuum_over_the_bottom's": {"r²SCAN+rVV10": 0.0, "r²SCAN": 0.0, "PBEsol": 0.0, "LDA": 0.0}}, "r²SCAN+rVV10_structure": {"about": "Coordinations are Hoppe's effective ones, with their weighted bond lengths. An anion's charge is Bader's, with its hydrogens'. A face's anions are those down to 1.2 Å under its outer layer of cations.", "space_group_within_0.05_A": "P-1", "its_cut_leaves_two_like_faces": true, "the_crystal": {"coordination": 4.9, "bond_A": 1.931, "bader_charge_e": 1.95, "anions": ["4 O on 3 cations at 1.89 Å, -1.30 e", "2 O on 4 cations at 2.01 Å, -1.30 e"]}, "layers_of_cations_from_the_top": {"coordination": [3.9, 4.8, 4.6, 4.9, 4.9, 4.9, 4.9, 4.6, 4.8, 3.9], "bond_A": [1.997, 1.932, 1.91, 1.931, 1.93, 1.93, 1.931, 1.91, 1.932, 1.998], "bader_charge_e": [1.84, 1.93, 1.95, 1.96, 1.95, 1.95, 1.96, 1.95, 1.93, 1.84]}, "each_face's_anions_and_any_foreign_ones_inside": {"top": ["3 Cl on 1 cation at 2.14 Å, -0.56 e", "1 Cl on 2 cations at 2.43 Å, -0.57 e", "6 O on 3 cations at 1.91 Å, -1.27 e", "1 O on 4 cations at 2.01 Å, -1.31 e"], "bottom": ["3 Cl on 1 cation at 2.14 Å, -0.56 e", "1 Cl on 2 cations at 2.43 Å, -0.57 e", "6 O on 3 cations at 1.91 Å, -1.27 e", "1 O on 4 cations at 2.01 Å, -1.31 e"]}, "cell_A": [[5.813, 0.0, 0.0], [2.898, 11.894, 0.0], [0.0, 0.0, 32.6]], "fractional_positions": {"Cl": "0.4786 0.3570 0.7858; 0.5115 0.9414 0.7852; 0.0576 0.8232 0.7433; 0.4680 0.5989 0.7188; 0.5319 0.4011 0.2812; 0.9418 0.1768 0.2568; 0.4880 0.0589 0.2149; 0.5223 0.6429 0.2142", "Ga": "0.2995 0.3315 0.7302; 0.4646 0.0251 0.7288; 0.1336 0.5666 0.6953; 0.7848 0.4205 0.6923; 0.8725 0.8360 0.6852; 0.1470 0.1608 0.6781; 0.6951 0.0806 0.6420; 0.2998 0.9134 0.6419; 0.3391 0.3436 0.6394; 0.6867 0.6587 0.6369; 0.2145 0.5896 0.5957; 0.7950 0.4105 0.5951; 0.8490 0.8414 0.5922; 0.1520 0.1583 0.5910; 0.7011 0.0898 0.5469; 0.3412 0.3431 0.5468; 0.2986 0.9093 0.5468; 0.6576 0.6577 0.5459; 0.8456 0.8406 0.5003; 0.2050 0.5898 0.5000; 0.7947 0.4101 0.5000; 0.1541 0.1593 0.4998; 0.3421 0.3423 0.4542; 0.7012 0.0906 0.4533; 0.6585 0.6569 0.4532; 0.2987 0.9101 0.4531; 0.8478 0.8416 0.4091; 0.1508 0.1585 0.4079; 0.2049 0.5894 0.4049; 0.7853 0.4103 0.4044; 0.3131 0.3412 0.3632; 0.6608 0.6563 0.3606; 0.7001 0.0865 0.3582; 0.3048 0.9194 0.3581; 0.8529 0.8392 0.3219; 0.1275 0.1639 0.3149; 0.2152 0.5794 0.3077; 0.8663 0.4333 0.3047; 0.5351 0.9749 0.2712; 0.7006 0.6685 0.2699", "O": "0.3002 0.1759 0.7286; 0.0211 0.4651 0.7274; 0.7152 0.9958 0.6897; 0.5353 0.3449 0.6891; 0.2440 0.0027 0.6879; 0.8772 0.6789 0.6822; 0.0771 0.3186 0.6763; 0.2269 0.5055 0.6426; 0.7455 0.4996 0.6418; 0.6076 0.8257 0.6407; 0.0620 0.8382 0.6385; 0.3905 0.1720 0.6370; 0.9279 0.1567 0.6366; 0.4524 0.6650 0.5944; 0.5505 0.3389 0.5938; 0.2598 0.9962 0.5934; 0.7347 0.0005 0.5931; 0.8996 0.6741 0.5919; 0.1068 0.3264 0.5917; 0.2426 0.5058 0.5477; 0.7606 0.4960 0.5473; 0.6126 0.8254 0.5465; 0.0604 0.8341 0.5461; 0.3877 0.1736 0.5460; 0.9391 0.1650 0.5457; 0.5540 0.3362 0.5003; 0.1096 0.3280 0.5001; 0.7391 0.0031 0.5000; 0.2607 0.9968 0.5000; 0.8902 0.6719 0.5000; 0.4458 0.6637 0.4998; 0.0607 0.8348 0.4544; 0.6121 0.8263 0.4540; 0.9394 0.1659 0.4539; 0.3872 0.1745 0.4535; 0.2392 0.5039 0.4527; 0.7572 0.4941 0.4524; 0.8930 0.6735 0.4083; 0.1002 0.3258 0.4082; 0.2651 0.9994 0.4069; 0.7400 0.0037 0.4067; 0.4493 0.6610 0.4063; 0.5474 0.3349 0.4056; 0.0720 0.8432 0.3635; 0.6094 0.8279 0.3630; 0.9379 0.1617 0.3616; 0.3923 0.1742 0.3594; 0.2543 0.5003 0.3582; 0.7729 0.4944 0.3574; 0.9227 0.6814 0.3237; 0.1227 0.3210 0.3178; 0.7559 0.9973 0.3122; 0.4646 0.6551 0.3109; 0.2846 0.0041 0.3103; 0.9790 0.5348 0.2726; 0.6996 0.8241 0.2715"}}, "notes_on_the_results": {"doubts": ["It was cut through a plane of cations, which left at least one face grooved or stepped, with its outer plane only partly filled. Its layers here are equal groups of cations in order of their heights as cut, and one may span two planes. Its faces have since rearranged, and a cation has moved by 1.8 Å.", "The bare film that its change counts from lies on another cut of the crystal, so that change includes rearranging the film from one cut to the other."]}, "run_times": ["a crystal's r²SCAN+rVV10 relaxation in VASP, with steps from PET-MAD (10 atoms): 616 s on 16 vCPUs (AMD EPYC).", "a search of the faces with the learned potential PET-MAD, 12 runs (100 to 104 atoms): 219 to 1,573 s each on 16 vCPUs (AMD EPYC, Intel Xeon).", "a film's r²SCAN+rVV10 relaxation in VASP, with steps from PET-MAD, 22 runs (100 to 104 atoms): 1,239 to 3,748 s each on 32 vCPUs (AMD EPYC, Intel Xeon).", "relaxations with the learned potential PET-MAD, 6 runs (100 to 104 atoms): 32 to 74 s each on 8 vCPUs (AMD EPYC, Intel Xeon).", "a film's single points in VASP, in r²SCAN+rVV10, r²SCAN, PBEsol and the LDA, with Bader's charges by critic2, 2 runs (100 to 104 atoms): 3,242 to 6,580 s each on 32 vCPUs (AMD EPYC).", "a crystal's single points in VASP, in r²SCAN+rVV10, r²SCAN, PBEsol and the LDA, with Bader's charges by critic2 (10 atoms): 716 s on 8 vCPUs (AMD EPYC).", "a crystal's single points in VASP, in r²SCAN+rVV10, r²SCAN, PBEsol and the LDA, with Bader's charges by critic2 (10 atoms): 281 s on 16 vCPUs (Intel Xeon).", "a molecule's r²SCAN+rVV10 relaxation in VASP, and its single points in the other functionals, 2 runs (2 to 3 atoms): 239 to 457 s each on 16 vCPUs (AMD EPYC).", "a crystal's one-shot HSE06 single point in VASP, after one in r²SCAN+rVV10, 2 runs (10 atoms): 464 to 1,780 s each on 16 vCPUs (AMD EPYC)."]}